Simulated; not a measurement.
{"formula": "C12H18BaN8O10", "space_group": "C2", "property": "lattice thermal conductivity", "of": {"temperature_K": 300}, "method": {"name": "the phonons' Boltzmann equation with three-phonon, four-phonon and isotope scattering, and wave-like tunnelling between branches, on forces from r²SCAN+rVV10", "program": "The DFT code, phono3py 4.13 and FourPhonon 1.3, with our own scripts for the force constants", "known_error": "In our tests near 300 K, some in PBEsol, crystals that were too anharmonic for this method or had imaginary modes came out at 0.3 to 4 times the measured value."}, "notes": ["An element's sites are numbered in the order in which the structure lists them.", "Wavevectors q are in the reciprocal axes of the conventional cell.", "The remaining notes are on the crystal's structure and ground state.", "The gap in r²SCAN+rVV10 is typically 20 to 30% too narrow, by our tests."], "caution": "Some of these results are doubtful; see the notes after them.", "structure": {"cell": {"a": 24.65, "b": 4.641, "c": 8.18, "beta": 103.92}, "sites": [["Ba", "2a", 0, 0.0157, 0], ["C", "4c", 0.0459, 0.4013, 0.3202], ["C", "4c", 0.0859, 0.5329, 0.4742], ["C", "4c", 0.1433, 0.579, 0.4379], ["C", "4c", 0.1857, 0.6966, 0.5834], ["C", "4c", 0.2228, 0.9868, 0.7855], ["C", "4c", 0.2387, 0.5977, 0.6521], ["O", "4c", 0.0213, 0.1706, 0.3399], ["O", "4c", 0.0408, 0.5307, 0.1826], ["O", "4c", 0.0831, 0.7609, 0.8668], ["O", "4c", 0.1218, 0.0471, 0.0711], ["O", "4c", 0.1677, 0.6765, 1.0123], ["N", "4c", 0.0897, 0.346, 0.6246], ["N", "4c", 0.1251, 0.8257, 0.9845], ["N", "4c", 0.1764, 0.9416, 0.668], ["N", "4c", 0.2386, 0.2845, 0.2203], ["H", "4c", 0.052, 0.243, 0.6153], ["H", "4c", 0.0683, 0.7403, 0.4991], ["H", "4c", 0.0971, 0.4721, 0.7322], ["H", "4c", 0.1215, 0.1871, 0.6368], ["H", "4c", 0.137, 0.7236, 0.3293], ["H", "4c", 0.1584, 0.3741, 0.3996], ["H", "4c", 0.199, 0.273, 0.1467], ["H", "4c", 0.2302, 0.161, 0.875], ["H", "4c", 0.2385, 0.9171, 0.3795]], "relaxed_in": "r²SCAN+rVV10", "starting_structure": "a measured one from the Crystallography Open Database"}, "values": {"conductivity_W_per_m_K": null}, "ground_state": {"method": "r²SCAN+rVV10", "program": "dft", "energy_above_hull_meV_per_atom": 292, "magnetic_order": "none"}, "notes_on_the_results": {"notes": ["The conductivity isn't settled, since the calculation gives its phonons a mean width of 35.6% of their frequencies, counting none as over 100%, which is too wide for the method, whose limit is 8%. That width may be the method's error, since the crystal has stiff bonds, with phonons up to 3495 cm⁻¹, and where such bonds swing, as in a molecular ion, this method can overstate four-phonon scattering. Without four-phonon scattering, whose calculated rates are unsure once they are so high, the mean width would be 4.8%. The fitted force constants give no imaginary phonon.", "Much of the heat would pass by tunnelling between modes, which this method overestimates in a crystal of weakly bound layers, chains or molecules. The solution itself came to 1.68 W/(m K), as a mean over directions. That and the figures below may be far off, and count as no values. In our tests, crystals that were too anharmonic mostly came out at 0.4 to 0.9 times their measured conductivities, but CuI at 4 times. The force constants were fitted to the forces in 142 randomly displaced supercells, with Born charges found by perturbation theory with r²SCAN.", "By direction, the solution came to 1.38 W/(m K) along a, 2.19 along b and 1.39 along c, and its principal values are 1.24, 1.63 and 2.19. The lowest lies 38° from a. The lowest isn't settled, since much of it is tunnelling between modes, which this method overestimates across weakly bound layers or chains. The middle principal value, 1.63, may be too high, since 95% of it is tunnelling between modes, which this method overestimates across weakly bound chains or molecules.", "The heat capacity is 1.77 MJ/(m³ K). In displacements as large as classical thermal motion's, the cubic forces are 12% of the harmonic ones. The strongest bonds set that figure, which says little of a loosely held atom. Over all the modes, most of which carry little heat, the phonons' widths are on average 35.6% of their frequencies, and would be 4.8% without four-phonon scattering. Four-phonon collisions make 58% of the scattering of those that carry the heat.", "Half of the heat is carried by phonons below 31 cm⁻¹, and nine tenths below 202, in a spectrum that reaches 3495 and whose widest gap runs from 1684 to 2643. Half is carried by free paths of over 1.9 nm, in modes that hold 0.46% of the heat capacity. Half is carried by phonons that are faster than 1.9 km/s, and half by those that live longer than 1.1 ps. These medians follow whichever modes still carry the heat, so more scattering can raise them.", "By frequency, in steps of 50 cm⁻¹ from zero, the shares of the heat are 71, 9, 5, 4, 3, 1 and 2%, with 5% above 350. By branch, counted from the lowest at each wavevector, the first 6 carry 38, 26, 7, 1, 2 and 2%, and the other 141 together 25%.", "These are the 8 modes with the largest shares of the heat on this mesh of 90 wavevectors, each with its number of equivalent wavevectors, its frequency, speed and lifetime, and their joint share: branch 1 at q = (1/3, 0, 0), ×2, 10 cm⁻¹, 2.4 km/s, 16 ps, 13.4%; branch 2 at q = (1/3, 0, −1/3), ×2, 31 cm⁻¹, 2.7 km/s, 2.3 ps, 11.0%; branch 1 at q = (1/3, 1/5, 0), ×4, 27 cm⁻¹, 1.8 km/s, 1.4 ps, 5.9%; branch 3 at q = (1/3, 0, 0), ×2, 25 cm⁻¹, 5.6 km/s, 1.1 ps, 5.0%; branch 1 at q = (0, 1/5, 0), ×2, 25 cm⁻¹, 1.9 km/s, 1.6 ps, 3.9%; branch 2 at q = (2/3, 1/5, 0), ×4, 39 cm⁻¹, 1.9 km/s, 1.1 ps, 3.8%; branch 1 at q = (2/3, 0, 0), ×2, 19 cm⁻¹, 1.9 km/s, 5.1 ps, 3.5%; branch 1 at q = (1/3, 0, −1/3), ×2, 28 cm⁻¹, 2.5 km/s, 0.56 ps, 2.4%. The modes nearest Γ also stand for the longer waves that the mesh misses, so their shares, and those of the lowest frequencies, depend on the mesh. The four-phonon rates are sampled at random, so the lifetime and share of a mode that is scattered mostly that way can be far off.", "It would be 13% higher without four-phonon scattering, the same with one isotope of each element, and the same by relaxation times. Tunnelling between modes gives 96% of it, or 1.6 W/(m K), which is left out of the shares of the heat above. In grains of 100 nm, whose walls scatter every phonon, it is 1.68 W/(m K), or 100% as much. That includes 1.6 W/(m K) of tunnelling, which was calculated again with the walls' scattering added to the modes' widths. Of the heat in those grains, tunnelling aside, half is carried below 31 cm⁻¹ and nine tenths below 202, and the lowest three branches carry 70%. Tunnelling isn't calculated again for the mean values without four-phonon scattering and with one isotope of each element, but is held at 1.6 W/(m K).", "By the fitted force constants, the lowest optical mode at Γ is 47 cm⁻¹, with 66% of its kinetic energy on O (36% on O5 and 23% on O4) and 19% on N (12% on N2); and the lowest mode of the waves that double the cell, at the zone-boundary point q = (1, 0, 0), is 24 cm⁻¹, moving the atoms mostly along c, with 37% of its kinetic energy on Ba, 35% on O, 14% on C and 12% on N. Under 40 cm⁻¹ the fit can be off by tens of cm⁻¹, and can hide a weak instability. A mode can be low because its atoms are heavy, so these shares needn't show which atom is held most loosely.", "At 300 K its phonons are strongly damped. Heat then also shifts their frequencies, which is left out, and can change the value by a third or more. The widths and the four-phonon share may be too high, and the conductivity too low, since the crystal has stiff bonds, with phonons up to 3495 cm⁻¹, and where such bonds swing, as in a molecular ion, this method can overstate four-phonon scattering. Hydrogen's zero-point motion is large, and its effect on the force constants is left out. In our test, r²SCAN gave LiH 1.5 times its measured conductivity, and NaH 3 times a pressed pellet's.", "In its harmonic spectrum, by frozen waves, a mode at Γ or on the zone's boundary is too soft, beside the calculation's noise, to be sure of its frequency or that it's real."]}, "run_times": {"this_property": ["Drawing of randomly displaced supercells: 15 s on 4 vCPUs (Intel Xeon).", "r²SCAN+rVV10 single point, 146 runs: from 7 s (147 atoms, 2 k-points) to 67 s (245 atoms, 6 k-points) on 16 vCPUs (Intel Xeon), summing to 50 min.", "r²SCAN DFPT permittivity and Born charges with their ground state (49 atoms, 25 k-points, further k-points of its own for the field's response): 35 s on 16 vCPUs (Intel Xeon).", "phono3py and FourPhonon, phonon Boltzmann transport with three-phonon scattering and randomly sampled four-phonon processes, after a fit of force constants to given forces (49 atoms, 90 three-phonon q-points): 1.7 h on 16 vCPUs (Intel Xeon).", "Together these used 41 vCPU-hours."]}}